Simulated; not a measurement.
{"formula": "BiMg2O2(PO4)", "space_group": "Cmcm", "property": "band gap under pressure", "method": {"name": "r²SCAN, from cells of slightly less and more volume with the shape and atoms relaxed, at 0 K", "program": "dft", "known_error": "In our tests of r²SCAN on nine mostly stiff crystals without moments, the gap's dE/d ln V was on average 1.0 eV from the measured one and its dE/dP 7 meV per GPa, though a soft crystal's error per GPa can be many times that."}, "notes": ["The slopes leave out spin–orbit coupling, which can change them.", "The remaining notes are on the crystal's structure and ground state.", "With spin–orbit coupling a gap in r²SCAN is usually too narrow, so it needn't be nearer the real one than the gap without."], "values": {"gap_slope_with_pressure_meV_per_GPa": 20.4, "gap_slope_with_log_volume_eV": -1.91, "least_direct_gap_slope_with_log_volume_eV": -1.93, "hydrostatic_bulk_modulus_GPa": 93.5}, "structure": {"cell": {"a": 7.802, "b": 11.939, "c": 5.285}, "sites": [["Bi", "4c", 0, 0.0969, 0.25], ["Mg", "8g", 0.1954, 0.4037, 0.25], ["P", "4c", 0, 0.698, 0.25], ["O", "8e", 0.1712, 0, 0], ["O", "8f", 0, 0.3764, 0.5079], ["O", "8g", 0.1622, 0.7691, 0.25]], "relaxed_in": "r²SCAN", "starting_structure": "a calculated one from the Materials Project"}, "ground_state": {"method": "r²SCAN", "program": "dft", "energy_above_hull_meV_per_atom": 0, "band_gap_eV": 4.3, "band_gap_with_spin_orbit_eV": 3.84, "magnetic_order": "none"}, "notes_on_the_results": {"notes": ["With 2% less and more volume (steps of 0.02 in ln V), and the shape and atoms relaxed, the pressure changes by +1.96 and −1.78 GPa, which is a bulk modulus of 93.5 GPa. Each 1% of volume changes a by 0.27%, b by 0.53% and c by 0.20%.", "The r²SCAN gap changes by +39 meV when squeezed and by −38 meV when stretched, so dE/d ln V is −1.91 eV and dE/dP is 20.4 meV per GPa.", "The gap stays direct, so the least direct gap has nearly the same slope.", "The remaining notes are on the crystal's structure and ground state.", "Without spin–orbit coupling, a wide gap in r²SCAN of an oxide of Bi is typically within about 10% of the measured edge of absorption."]}, "run_times": {"this_property": ["r²SCAN relaxation in a fixed cell, 6 runs (20 atoms, 192 k-points): from 6 s (1 step) to 21 s (6 steps) on 16 vCPUs (AMD EPYC), summing to 85 s.", "r²SCAN single point with band energies, 3 runs (20 atoms, 48 k-points, bands at 42 k-points): 6 to 8 s each on 16 vCPUs (AMD EPYC), summing to 21 s.", "Together these used 28 vCPU-minutes."]}}